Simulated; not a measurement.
{"formula": "LaAsSe", "space_group": "Pnma", "property": "Bader charges", "method": {"name": "r²SCAN+rVV10, with Bader's analysis of the density", "program": "our DFT code", "known_error": "In our tests on over 100 crystals, our DFT code's and VASP's mean charges of an element differed by 0.01 e in the median, and by about 0.3 e at most, in perchlorates, where our DFT code's match a calculation with all the electrons."}, "notes": ["A Bader charge is not an oxidation state: in a salt it's usually smaller, and in an alloy it also counts how the atoms share the space.", "Our own script averages the atoms' charges, and gives any maximum of the density on a bond between two like atoms of a non-metal or metalloid to those atoms.", "Electrons between the atoms, as in an electride, count as an atom's unless the density has a maximum there."], "caution": "The crystal's structure or ground state is in some doubt; see the notes after the results.", "structure": {"cell": {"a": 18.114, "b": 4.04, "c": 4.176}, "sites": [["La", "4c", 0.1413, 0.25, 0.2267], ["As", "4c", 0.0032, 0.25, 0.6908], ["Se", "4c", 0.3141, 0.25, 0.2295]], "relaxed_in": "r²SCAN+rVV10", "starting_structure": "a calculated one from the Alexandria database"}, "values": {"mean_charges_e": {"La": 1.75, "As": -0.54, "Se": -1.21}, "mean_basin_volumes_Å3": {"La": 20.9, "As": 25.6, "Se": 29.9}}, "ground_state": {"method": "r²SCAN+rVV10", "program": "our DFT code", "energy_above_hull_meV_per_atom": 13, "magnetic_order": "none"}, "notes_on_the_results": {"notes": ["The remaining notes are on the crystal's structure and ground state.", "The crystal lies 13 meV per atom above another structure of this formula, one built by analogy with a form of CeAsSe, in space group Pnma too but with its atoms arranged differently.", "The ground state's bands, in r²SCAN+rVV10, touch or overlap only slightly, and that functional can close a real gap."]}, "run_times": {"this_property": ["Our DFT code, r²SCAN+rVV10 single point with Bader charges (12 atoms, 128 k-points): 47 s on 4 vCPUs (AMD EPYC)."]}}